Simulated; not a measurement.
{"formula": "LaPt2In", "space_group": "Amm2", "property": "optical response and colour of a metal", "method": {"name": "r²SCAN", "program": "dft", "known_error": "In our tests on 21 metals, its reflectance near 633 nm missed the measured one by 4 percentage points in the median, but by 19 to 28 in copper, TiN and AuAl₂, and in an earlier test by 38 in VN."}, "notes": ["The spectrum is that of independent particles, without local fields or spin–orbit coupling. The free electrons' damping isn't calculated, but taken as 0.1 eV. The transitions between bands are smeared by 0.1 eV, and their lifetimes, which would smooth peaks and dips, are left out.", "A reflectance is a flat surface's at normal incidence, and the colour is that of its mirror reflection in daylight. They and ε are means over polarisations. The film is free-standing and has that mean ε, and the sunlight is AM1.5G. The sphere is far smaller than the wavelength, and a value for a range is a mean over photon energy.", "r²SCAN misplaces the f levels of La, so the transitions from or to them are unreliable.", "The lowest plasmon is taken as the first energy at which ε₁ rises through zero with an ε₂ under 2, or under 5 if that zero is sharp. The strongest peak of energy loss can lie far higher. Over 8 eV ε₁ often grazes zero, so the plasmon can be many eV wide, and another zero could have counted. Its energy hasn't been tested against measurement."], "caution": "The crystal's structure or ground state is in some doubt; see the notes after the results.", "structure": {"cell": {"a": 4.306, "b": 3.955, "c": 10.378}, "sites": [["La", "2a", 0, 0, 0], ["Pt", "2a", 0, 0, 0.2699], ["Pt", "2b", 0.5, 0, 0.4396], ["In", "2b", 0.5, 0, 0.7114]], "relaxed_in": "r²SCAN", "starting_structure": "a calculated one from the Alexandria database"}, "values": {"unscreened_plasma_energy_of_free_electrons_eV": 3.88, "least_unscreened_plasma_energy_over_polarisations_eV": 1.82, "polarisation_of_plasmon_and_onset": "along a", "lowest_plasmon_eV": 10.94, "interband_onset_eV": null, "reflectance_percent": {"450 nm": 48, "550 nm": 50, "633 nm": 51, "650 nm": 52}, "permittivity_at_633_nm": {"ε1": 0.98, "ε2": 18}, "interband_ε2": {"0.5 eV": 32, "0.75 eV": 27, "1 eV": 28, "1.25 eV": 33, "1.5 eV": 28, "2 eV": 18, "3 eV": 16, "5 eV": 8.2}, "colour_CIELAB": {"L*": 76, "a*": 0, "b*": 1, "C*": 1}, "sunlight_absorbed_by_an_opaque_piece_percent": 44, "daylight_through_a_10_nm_film_percent": 27, "width_of_hyperbolic_range_eV": 0.1, "absorption_of_a_small_sphere_in_water_um2_per_um3": {"400 to 700 nm": 14, "700 to 1350 nm": 4.8}, "mean_interband_ε2_from_800_to_2500_nm": 29}, "ground_state": {"method": "r²SCAN", "program": "dft", "energy_above_hull_meV_per_atom": 29, "magnetic_order": "none"}, "notes_on_the_results": {"notes": ["The free electrons' plasma energy is 3.88 eV (4.8 along a, 4.3 along b and 1.8 along c). The plasmon is given for light polarised along a, where the crystal conducts best. That polarisation's ε₁ first rises through zero at 2.67 eV, but with an ε₂ of 11 that is too damped to count as a plasmon. The lowest zero that is sharp, or has little loss, is the plasmon at 10.94 eV.", "Up to 8 eV, the mean ε₂ of the transitions between bands has local peaks of 37 at 0.4 eV and 34 at 1.2 eV. For light polarised along a, the ε₂ of the transitions between bands is already over 1 at 0.3 eV, the lowest energy that is looked at, so no onset is given. A clear window, in which it stays under 1 just above the plasmon, is looked for only where the plasmon lies under 5 eV.", "At 633 nm, by axis, ε is −3.7 + 23i along a, 0.46 + 12i along b and 6.2 + 20i along c. Depending on the polarisation, it reflects 59% along a, 45% along b and 49% along c, a contrast of 14 points.", "The absorption of a small sphere of it in water has no strong, clear peak between 0.5 and 5 eV, but rises to 60 μm² per μm³ by 5 eV. The sphere's plasmon needs ε₁ near −3.5 and a small ε₂.", "From 0.35 eV to 0.45 eV the crystal is hyperbolic: ε₁ is negative for one polarisation and positive for another, and in both larger in size than ε₂. The loss matters least at 0.36 eV, where ε is −102 + 109i along a, −90 + 86i along b and 18 + 17i along c. Its lower end is set by the positive ε₁, and just beyond it ε is 16 + 17i along c. Its upper end is set by the negative ε₁, and just beyond it ε is −58 + 58i along b.", "The remaining notes are on the crystal's structure and ground state.", "Another structure of this formula, one built by analogy with a form of LiLaPt₂, in space group Pnma, lies 29 meV per atom below the crystal."]}, "run_times": {"this_property": ["r²SCAN single point with independent-particle optics (4 atoms, 756 k-points, 378-point k-mesh for the optics, 79 bands, k·p interpolation between the k-points): 96 s on 4 vCPUs (Intel Xeon)."]}}